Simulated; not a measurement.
{"formula": "Mg3Rh4B2", "space_group": "P2/m", "property": "plasma frequency and Fermi velocity", "method": {"name": "r²SCAN", "program": "The DFT code and BoltzTraP2 26.3.1", "known_error": "In our tests on 28 metals, its plasma frequencies missed the measured ones by 13% in the median and were mostly too high, most of all in the magnets Fe and FeSn, at 1.7 and 2.6 times the measured."}, "notes": ["BoltzTraP2 interpolated the bands from 1254 irreducible k-points. The sums over the Fermi surface are at 300 K, without spin–orbit coupling. The plasma frequency is Drude's, unscreened. All electrons are taken to have one mean free path λ, which isn't calculated. Correlations that make electrons heavier are left out."], "structure": {"cell": {"a": 6.417, "b": 2.918, "c": 6.692, "beta": 111.1}, "sites": [["Mg", "1a", 0, 0, 0], ["Mg", "2m", 0.2722, 0, 0.4701], ["Rh", "2n", 0.1169, 0.5, 0.7226], ["Rh", "2n", 0.4086, 0.5, 0.1626], ["B", "2m", 0.3528, 0, 0.894]], "relaxed_in": "r²SCAN", "starting_structure": "a calculated one from the Open Quantum Materials Database"}, "values": {"plasma_frequency_eV": 3.88, "rms_fermi_velocity_1e5_m_per_s": 5.06, "resistivity_times_mean_free_path_1e-16_ohm_m2": 17.9, "lowest_plasma_frequency_eV": 3.62, "highest_plasma_frequency_eV": 4.13, "resistivity_times_mean_free_path_along_best_axis_1e-16_ohm_m2": 15.5, "resistivity_times_mean_free_path_along_worst_axis_1e-16_ohm_m2": 21.3}, "ground_state": {"method": "r²SCAN", "program": "dft", "energy_above_hull_meV_per_atom": 23, "magnetic_order": "none"}, "notes_on_the_results": {"notes": ["The plasma frequency is 4.13 eV at 19° from a, 3.88 along b and 3.62 at 19° from the normal to the ab plane, with a root mean square of 3.88. On their own k-mesh, these sums have 0.29 states per eV and atom at the Fermi level.", "The resistivity times λ is 15.5 × 10⁻¹⁶ Ω m² at 12° from a, 17.9 along b and 21.3 at 12° from the normal to the ab plane, with a harmonic mean of 17.9."]}, "run_times": {"this_property": ["r²SCAN single point with band energies, 5 runs (9 atoms, 396 k-points): from 10 s (bands at 481 k-points) to 20 s (bands at 1,254 k-points) on 16 vCPUs (AMD EPYC), summing to 63 s.", "BoltzTraP2, band interpolation and Boltzmann transport, 3 runs (9 atoms, 5 bands): from 5 s (180 irreducible k-points) to 13 s (1,254 irreducible k-points) on 4 vCPUs (AMD EPYC), summing to 24 s.", "Together these used 18 vCPU-minutes."]}}